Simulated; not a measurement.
{"formula": "Y2Ag3SnSe6", "space_group": "C2/m", "property": "optical response and colour of a metal", "method": {"name": "r²SCAN", "program": "dft", "known_error": "In our tests on 21 metals, its reflectance near 633 nm missed the measured one by 4 percentage points in the median, but by 19 to 28 in copper, TiN and AuAl₂, and in an earlier test by 38 in VN."}, "notes": ["The spectrum is that of independent particles, without local fields or spin–orbit coupling. The free electrons' damping isn't calculated, but taken as 0.1 eV. The transitions between bands are smeared by 0.1 eV, and their lifetimes, which would smooth peaks and dips, are left out.", "A reflectance is a flat surface's at normal incidence, and the colour is that of its mirror reflection in daylight. They and ε are means over polarisations. The film is free-standing and has that mean ε, and the sunlight is AM1.5G. The sphere is far smaller than the wavelength, and a value for a range is a mean over photon energy. The dip is the lowest clear local minimum from 390 to 750 nm, and its place is only rough.", "r²SCAN puts the filled d bands of Ag too high, so any transitions from them begin too low, in a true metal by some tenths of an eV.", "The lowest plasmon is taken as the first energy at which ε₁ rises through zero with an ε₂ under 2, or under 5 if that zero is sharp. The strongest peak of energy loss can lie far higher. Over 8 eV ε₁ often grazes zero, so the plasmon can be many eV wide, and another zero could have counted. Its energy hasn't been tested against measurement."], "caution": "The crystal's structure or ground state is in some doubt; see the notes after the results.", "structure": {"cell": {"a": 17.942, "b": 4.091, "c": 7.96, "beta": 100.83}, "sites": [["Ag", "2a", 0, 0, 0], ["Ag", "4i", 0.3262, 0, 0.6657], ["Y", "4i", 0.334, 0, 0.1665], ["Sn", "2c", 0, 0, 0.5], ["Se", "4i", 0.1627, 0, 0.5796], ["Se", "4i", 0.1706, 0, 0.0862], ["Se", "4i", 0.4992, 0, 0.2438]], "relaxed_in": "r²SCAN", "starting_structure": "a calculated one from the Alexandria database"}, "values": {"unscreened_plasma_energy_of_free_electrons_eV": 1.84, "least_unscreened_plasma_energy_over_polarisations_eV": 1.33, "polarisation_of_plasmon_and_onset": "in the direction in which the crystal conducts best", "lowest_plasmon_eV": 14.99, "interband_onset_eV": 0.5, "reflectance_percent": {"450 nm": 33, "550 nm": 29, "633 nm": 28, "650 nm": 27}, "permittivity_at_633_nm": {"ε1": 9.8, "ε2": 2.9}, "dip_in_reflectance": {"wavelength_nm": 690, "reflectance_percent": 25}, "interband_ε2": {"0.5 eV": 0.55, "0.75 eV": 2.1, "1 eV": 6.1, "1.25 eV": 5.6, "1.5 eV": 5.3, "2 eV": 3.2, "3 eV": 7.9, "5 eV": 12}, "colour_CIELAB": {"L*": 62, "a*": 0, "b*": -5, "C*": 5}, "sunlight_absorbed_by_an_opaque_piece_percent": 70, "daylight_through_a_10_nm_film_percent": 56, "width_of_hyperbolic_range_eV": 0.07, "absorption_of_a_small_sphere_in_water_um2_per_um3": {"400 to 700 nm": 5.8, "700 to 1350 nm": 4.5}, "mean_interband_ε2_from_800_to_2500_nm": 4.2}, "ground_state": {"method": "r²SCAN", "program": "dft", "energy_above_hull_meV_per_atom": 47, "magnetic_order": "none"}, "notes_on_the_results": {"notes": ["The free electrons' plasma energy is 1.84 eV (2.1 along b, 2.0 at 3° from c and 1.3 nearly perpendicular to the bc plane). The plasmon is given for light polarised in the direction in which the crystal conducts best. That polarisation's ε₁ first rises through zero at 0.52 eV, but with an ε₂ of 4.3 that is too damped to count as a plasmon. With such a loss a zero counts only if its width is under a fifth of its energy, and this one's width is 0.14 eV, which depends on the assumed damping. The lowest zero that is sharp, or has little loss, is the plasmon at 14.99 eV.", "Up to 8 eV, the mean ε₂ of the transitions between bands has local peaks of 6.5 at 1.1 eV, 11 at 3.5 eV and 12 at 4.6 eV. For light polarised in the direction in which the crystal conducts best, the ε₂ of the transitions between bands first reaches 1 at 0.50 eV. A clear window, in which it stays under 1 just above the plasmon, is looked for only where the plasmon lies under 5 eV.", "At 633 nm, depending on the polarisation, the reflectance runs from 26 to 29%, a contrast of 3 points.", "Between 0.5 and 5 eV, a small sphere of it in water absorbs with its most prominent peak at 1.64 eV, where its cross-section for each volume is 5.8 μm² per μm³ and ε is 7.0 + 6.7i for the polarisation that absorbs most. By 5 eV that cross-section has risen further, to 38. The sphere's plasmon needs ε₁ near −3.5 and a small ε₂.", "From 0.41 eV to 0.48 eV the crystal is hyperbolic: ε₁ is negative for one polarisation and positive for another, and in both larger in size than ε₂. The loss matters least at 0.43 eV, where ε is −8.6 + 5.1i along c and 3.5 + 2.2i perpendicular to the bc plane. Its lower end is set by the positive ε₁, and just beyond it ε is 2.0 + 2.6i perpendicular to the bc plane. Its upper end is set by the negative ε₁, and just beyond it ε is −3.6 + 3.7i at 3° from c.", "The remaining notes are on the crystal's structure and ground state.", "The crystal's relaxation moved far from the starting structure.", "The ground state's Fermi level lies about 0.8 eV below a gap of about 0.8 eV, with 1 hole between them for every 12 atoms."]}, "run_times": {"this_property": ["r²SCAN single point with independent-particle optics (12 atoms, 240 k-points, 120-point k-mesh for the optics, 185 bands, k·p interpolation between the k-points): 42 s on 16 vCPUs (Intel Xeon)."]}}